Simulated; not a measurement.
{"formula": "TiRuGa", "space_group": "I4mm", "property": "electric field gradients and quadrupole couplings", "method": {"name": "r²SCAN", "program": "dft", "known_error": "In our tests on 74 crystals, none a known magnet or with a U, 83 quadrupole couplings lay typically 10% from the measured ones, but small ones can be far off, and in four salts with nearly degenerate d orbitals Fe's Mössbauer splittings were mostly 1.6 to 3 times too large."}, "notes": ["The gradients are for atoms at rest. Vzz is the tensor's principal value of largest size. A coupling is the size of eQVzz/h, for the isotope's tabulated quadrupole moment Q (Stone, IAEA, INDC(NDS)-0833, 2021).", "The gradients are those of the magnetic state, whose order, uneven filling of the orbitals or slight distortion can give a site a gradient or an asymmetry that the structure's symmetry forbids. Where it makes a site's atoms differ, the largest is given. An NQR line leaves out the hyperfine field of that order, which would split it.", "The remaining notes are on the crystal's structure and ground state.", "r²SCAN can give a metal moments that are too large, or that the real one lacks, and can choose the wrong order."], "caution": "Some of these results are doubtful; see the notes after them.", "structure": {"cell": {"a": 3.171, "c": 8.688}, "sites": [["Ti", "2a", 0, 0, 0], ["Ru", "2a", 0, 0, 0.3421], ["Ga", "2a", 0, 0, 0.6782]], "relaxed_in": "r²SCAN", "starting_structure": "a calculated one from the Alexandria database"}, "values": {"sites": {"Ti": {"Vzz_1e21_V_per_m2": -0.36, "asymmetry": 0.0, "isotope": "49Ti", "quadrupole_coupling_size_MHz": 2.16, "highest_NQR_line_MHz": 0.463}, "Ru": {"Vzz_1e21_V_per_m2": -8.21, "asymmetry": 0.0, "isotope": "101Ru", "quadrupole_coupling_size_MHz": 91.4, "highest_NQR_line_MHz": 27.4}, "Ga": {"Vzz_1e21_V_per_m2": -4.1, "asymmetry": 0.0, "Vzz_axis": "along c (along its bonds to Ru and Ti)", "isotope": "69Ga", "quadrupole_coupling_size_MHz": 17.0, "highest_NQR_line_MHz": 8.48}}}, "ground_state": {"method": "r²SCAN", "program": "dft", "energy_above_hull_meV_per_atom": 75, "magnetic_order": "antiferromagnetic", "kind_of_order_is_decided_in_this_method": false}, "notes_on_the_results": {"notes": ["By Löwdin's projections, Ga's p orbital along the axis of Vzz holds 0.92 electrons, and the two across it 0.78 each on average. These counts move charge from anions to cations, so they compare only between sites with like neighbours, and to about 0.03 electron. In our tests an imbalance of under 0.2 electron followed the gradient poorly.", "At Ti and Ru, a coarser mesh of k-points may change the gradient by up to a quarter, or by 0.04 × 10²¹ V/m² where it is small.", "The remaining notes are on the crystal's structure and ground state.", "The magnetic order is undecided, since the lowest states are too close to rank with confidence."]}, "run_times": {"this_property": ["r²SCAN single point with electric field gradients, 2 runs (6 atoms, spin-polarised): 17 s (1,960 k-points) and 30 s (4,536 k-points) on 16 vCPUs (AMD EPYC).", "r²SCAN single point (6 atoms, 2,700 k-points, spin-polarised): 38 s on 16 vCPUs (Intel Xeon).", "Together these used 23 vCPU-minutes."]}}